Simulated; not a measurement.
{"formula": "La3MoN5", "space_group": "I4/mcm", "property": "Bader charges", "method": {"name": "r²SCAN, with Bader's analysis of the density", "program": "our DFT code", "known_error": "In our tests on over 100 crystals, our DFT code's and VASP's mean charges of an element differed by 0.01 e in the median, and by about 0.3 e at most, in perchlorates, where our DFT code's match a calculation with all the electrons."}, "notes": ["Sites are numbered by element in the order of the structure's list, and are given only where an element's atoms differ by 0.05 e or more.", "A Bader charge is not an oxidation state: in a salt it's usually smaller, and in an alloy it also counts how the atoms share the space.", "Our own script averages the atoms' charges, and gives any maximum of the density on a bond between two like atoms of a non-metal or metalloid to those atoms."], "structure": {"cell": {"a": 6.937, "c": 11.738}, "sites": [["La", "4a", 0, 0, 0.25], ["La", "8h", 0.1783, 0.6783, 0], ["Mo", "4b", 0, 0.5, 0.25], ["N", "4c", 0, 0, 0], ["N", "16l", 0.149, 0.649, 0.3462]], "relaxed_in": "r²SCAN", "starting_structure": "a calculated one from the Open Quantum Materials Database"}, "values": {"mean_charges_e": {"La": 1.9, "Mo": 2.07, "N": -1.56}, "charges_of_unlike_sites_e": {"La1": 1.97, "La2": 1.87, "N1": -1.7, "N2": -1.52}, "mean_basin_volumes_Å3": {"La": 18.9, "Mo": 11.1, "N": 14.7}}, "ground_state": {"method": "r²SCAN", "program": "our DFT code", "energy_above_hull_meV_per_atom": 12, "magnetic_order": "none"}, "notes_on_the_results": {"notes": ["The remaining notes are on the crystal's structure and ground state.", "At its size, the gap in r²SCAN is typically 20 to 40% too narrow, by our tests, and can be under half the real one."]}, "run_times": {"this_property": ["Our DFT code, r²SCAN single point with Bader charges (18 atoms, 128 k-points): 22 s on 4 vCPUs (AMD EPYC)."]}}